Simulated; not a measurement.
{"formula": "CaScZr2N4", "space_group": "Imma", "property": "band gap", "method": {"name": "HSE06, without phonons or spin–orbit coupling", "program": "dft", "known_error": "In our tests HSE06 closed several narrow gaps, of up to 0.3 eV, and an optical one of 0.75 eV. A zero can also be false where the real crystal has a lower symmetry."}, "notes": ["The calculation keeps the crystal's symmetry, so it could miss a gap that needs orbitals or charges to order, or atoms to pair."], "values": {"band_gap_eV": 0.0}, "structure": {"cell": {"a": 6.516, "b": 6.58, "c": 9.262}, "sites": [["Ca", "4c", 0.25, 0.25, 0.25], ["Sc", "4a", 0, 0, 0], ["Zr", "4b", 0, 0, 0.5], ["Zr", "4d", 0.25, 0.25, 0.75], ["N", "8h", 0, 0.019, 0.7469], ["N", "8i", 0.2476, 0.25, 0.5078]], "relaxed_in": "r²SCAN", "starting_structure": "a calculated one from the Alexandria database"}, "ground_state": {"method": "r²SCAN", "program": "dft", "energy_above_hull_meV_per_atom": 32, "band_gap_eV": 0.0, "magnetic_order": "none"}, "run_times": {"this_property": ["HSE06 single point with band energies (16 atoms, 4×4×4 k-mesh, bands at 4 k-points): 27 s on 16 vCPUs (AMD EPYC)."]}}